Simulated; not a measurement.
{"formula": "CsH2PO4", "space_group": "P2_1/m", "property": "the elastic constants, and the bulk, shear and Young's moduli", "method": {"name": "small strains, starting from the crystal as relaxed in PBE+D3", "program": "our DFT code", "run_in": "PBE+D3", "as_run": ["Our DFT code strained the relaxed crystal, in PBE+D3."], "by_quantity": ["bulk modulus: PBE+D3, Hill's mean"], "in_general": "The cell is strained slightly along each independent direction, its atoms are relaxed, and the elastic constants are read from the stresses, in the ground state's own method and magnetic order. The moduli are Hill's means for a dense polycrystal at 0 K. They say how a perfect crystal gives at first, and nothing of when it yields or breaks. Our DFT code, VASP or ABINIT gives the forces and stresses, and our own scripts fit the constants to them. Outside our DFT code they also relax the atoms, and they correct VASP's stress for its cutoff.", "caveats": ["In the real crystal, the H of each of the shortest hydrogen bonds lies in one of two places at random. Here it lies midway between them."]}, "notes": ["Our DFT code strained the relaxed crystal, in PBE+D3."], "caution": "Some of these results are doubtful; see the notes after them.", "values": {"bulk_modulus_in_GPa": 23, "shear_modulus_in_GPa": 10, "Young's_modulus_in_GPa": 27}, "structure": {"cell": {"a": 4.927, "b": 6.343, "c": 7.925, "beta": 108.61}, "sites": [["Cs", "2e", 0.4646, 0.25, 0.7355], ["H", "2a", 0, 0, 0], ["H", "2e", 0.6761, 0.25, 0.3518], ["P", "2e", 0.0306, 0.25, 0.234], ["O", "2e", 0.3526, 0.25, 0.322], ["O", "2e", 0.8936, 0.25, 0.3911], ["O", "4f", 0.0843, 0.5481, 0.8784]], "relaxed_in": "PBE+D3", "starting_structure": "a calculated one from the Materials Project"}, "notes_on_the_results": {"notes": ["Elastic constants in GPa (atoms relaxed under strains of about 1%, x along a and y in the plane of a and b): C₁₁ = 85.7, C₁₂ = 11.1, C₁₃ = 10.3, C₂₂ = 32.8, C₂₃ = 15.0, C₃₃ = 35.8, C₄₄ = 9.4, C₅₅ = 5.5, C₆₆ = 7.4, C₁₅ = 3.6, C₂₅ = 0.0, C₃₅ = 3.7, C₄₆ = −2.7.", "A polycrystal, by Hill's mean: bulk modulus 23.4 GPa, shear modulus 10.2 GPa, Young's modulus 26.7 GPa, Poisson's ratio 0.31. The crystal is so anisotropic that the mean is only a rough guide, since Reuss's and Voigt's bounds put the shear modulus between 8.0 and 12.3 GPa."]}, "run_times": {"this_calculation": ["Our DFT code, PBE+D3 relaxation in a fixed cell for the elastic constants, 9 runs (16 atoms, 72 k-points): from 4 s (2 steps) to 21 s (6 steps) on 16 vCPUs, summing to 1.9 min."]}}